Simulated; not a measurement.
{"material": "amorphous Sb₄₅Se₅₅", "family": "infrared chalcogenide glasses", "design": {"base": "Sb", "second": "Se", "second_percent": 55, "third": null, "third_percent": 0, "fourth": null, "fourth_percent": 0}, "nominal_atomic_percent": {"Sb": 45.0, "Se": 55.0}, "method": "One cell of this glass, which learned potentials quenched from the melt and DFT then relaxed. One cell's values scatter about the glass's. The melts were cooled under a load, which was chosen to bring six trial glasses near their measured densities. So fast a quench leaves more disorder than a real glass has, and the composition may really crystallise or unmix. VASP then calculated the cells in r²SCAN+rVV10 at one k-point, without spin. A cell counts as relaxed if no force is over 0.15 eV/Å. A learned potential proposes how the ions follow a strain or a field, and directions in which it slides are pinned. That can leave one cell's modulus a fifth too high. The moduli are Voigt's averages, an upper bound. Neighbours are counted within 0.4 Å of the sum of their covalent radii but not across four-membered rings, and their means are over the atoms. The mean bond length averages each kind of bond's median. The formation energy is from the elements' crystals and molecules, whose runs had their own cutoff and k-meshes, with no correction. The electrons' responses are plain r²SCAN's. The spectrum is of independent electrons on a finer mesh, with the empty bands raised by HSE06's shift. Tauc's line is fitted where α is 100,000 to 400,000 per cm. The index is at 1550 nm, from that spectrum alone. The index leaves out the defects' absorption, below the Tauc gap or under 0.25 eV in r²SCAN. A nearly gapless cell's index can be a fifth from the others'.", "check_against_measurements": {"summary": "Against measurements on chalcogenide films and glasses, this method's mean error, and its root-mean-square error in a change, were: density 3% low and 4% (32 cases, and 1 with no value); Young's modulus 14% low and 20% (32 cases); index 7% high and 11% (18 cases); dielectric constant κ 4% high and 24% (8 cases, and 2 with no value); Tauc gap 22% low and 29% (27 cases). Over amorphous materials of all sorts, they were 1% high and 2% for 50 bond lengths, and 1% high and 13% for 53 coordination numbers. Between like materials the Tauc gap did no better than predicting no change. There were too few cases to judge dielectric constant κ. No formation energy or thermal conductivity was compared.", "properties": {"density": {"bar": "met", "least_change_taken_as_resolved": "10%"}, "Young's modulus": {"bar": "missed, with an error in a change of 20%, against a bar of 13% and 44% for predicting no change", "least_change_taken_as_resolved": "22%"}, "refractive index": {"bar": "missed, with an error in a change of 11%, against a bar of 3.5% and 22% for predicting no change", "least_change_taken_as_resolved": "13%"}, "mean bond length": {"bar": "missed, with an error in a change of 2.7% among films, against a bar of 2% and 22% for predicting no change", "least_change_taken_as_resolved": "4%"}, "mean coordination number": {"bar": "missed, with an error in a change of 13% (15% among films), against a bar of 10% and 69% for predicting no change", "least_change_taken_as_resolved": "17%"}}, "failed": {"Tauc gap, between like materials": "an error in a change of 29%, against a bar of 9% and 24% for predicting no change"}}, "atoms_in_the_cell": {"Sb": 44, "Se": 54}, "density_g_per_cm3": 5.392, "youngs_modulus_gpa": 19.839, "mean_coordination": 2.592, "mean_bond_length_angstrom": 2.682, "formation_energy_ev_per_atom": -0.16, "bulk_modulus_gpa": 17.583, "shear_modulus_gpa": 7.561, "failures": [], "structure_from_the_learned_potential": {"cubic_cell_side_angstrom": 14.313, "positions_angstrom": {"Sb": [[6.383, 13.39, 1.07], [8.483, 13.146, 10.683], [8.855, 1.738, 8.506], [6.292, 5.715, 8.58], [7.115, 2.809, 1.715], [11.987, 12.015, 6.825], [8.342, 4.763, 6.045], [11.661, 5.26, 11.905], [7.298, 9.909, 7.463], [4.707, 11.069, 12.881], [8.691, 6.367, 2.702], [4.751, 6.835, 3.811], [9.196, 13.233, 4.505], [7.375, 9.813, 2.06], [13.838, 6.563, 8.811], [0.404, 3.686, 13.832], [3.046, 7.799, 11.956], [12.167, 8.251, 5.402], [1.126, 13.999, 7.252], [12.374, 0.214, 10.328], [13.072, 13.232, 0.939], [2.158, 3.73, 5.338], [8.98, 5.83, 12.929], [5.011, 4.058, 0.185], [3.194, 1.724, 2.231], [10.564, 0.38, 0.587], [2.682, 8.605, 9.157], [13.489, 10.844, 12.026], [6.774, 3.991, 12.185], [3.113, 13.53, 10.614], [8.919, 6.346, 9.628], [2.007, 3.743, 10.23], [13.838, 11.509, 3.671], [4.594, 6.965, 0.861], [13.737, 2.042, 7.019], [5.551, 1.64, 6.67], [10.534, 9.843, 9.075], [3.767, 10.995, 4.353], [0.43, 6.336, 3.094], [13.179, 2.491, 3.237], [10.357, 8.749, 13.602], [4.21, 1.187, 12.504], [1.655, 9.637, 1.343], [5.722, 12.379, 7.419]], "Se": [[6.668, 8.569, 4.294], [2.385, 8.827, 3.945], [4.23, 10.108, 1.1], [9.977, 4.301, 8.4], [10.263, 10.92, 5.149], [1.891, 12.555, 3.324], [2.137, 1.232, 4.681], [4.396, 4.003, 6.578], [1.581, 1.826, 12.176], [7.088, 7.638, 0.589], [2.116, 6.142, 8.366], [13.677, 6.329, 6.172], [8.102, 9.981, 10.01], [6.831, 12.336, 4.571], [12.255, 6.949, 13.845], [10.709, 1.827, 2.731], [11.027, 12.309, 10.911], [2.861, 4.338, 2.891], [8.602, 13.198, 8.08], [5.495, 1.233, 3.222], [9.453, 4.592, 0.852], [0.095, 9.074, 9.235], [12.925, 8.222, 2.933], [3.763, 13.794, 0.08], [1.721, 10.025, 12.742], [0.755, 5.458, 11.771], [14.186, 12.833, 9.25], [9.286, 12.776, 1.859], [7.248, 0.995, 13.907], [5.433, 8.859, 11.806], [0.095, 1.258, 1.31], [6.31, 2.173, 9.117], [13.898, 3.24, 9.318], [5.072, 5.526, 10.924], [13.954, 10.263, 6.087], [12.946, 13.615, 4.943], [12.337, 2.997, 13.083], [7.996, 2.209, 5.599], [12.962, 4.754, 1.961], [3.313, 11.187, 6.882], [9.875, 7.677, 7.642], [9.504, 1.32, 11.057], [6.651, 4.861, 3.675], [14.18, 13.278, 12.923], [9.911, 9.098, 2.066], [1.373, 7.076, 0.764], [7.179, 11.585, 13.539], [12.343, 10.469, 0.004], [10.372, 5.173, 4.563], [5.433, 8.046, 7.757], [11.56, 8.496, 10.99], [5.361, 12.361, 10.127], [11.603, 0.753, 7.803], [3.006, 0.941, 8.653]]}}, "structure_relaxed_by_dft": {"cubic_cell_side_angstrom": 14.364, "positions_angstrom": {"Sb": [[6.523, 13.563, 1.036], [8.469, 13.224, 10.655], [8.922, 1.787, 8.566], [6.267, 5.723, 8.603], [7.297, 2.9, 1.85], [12.088, 12.084, 6.972], [8.582, 4.874, 6.17], [11.599, 5.243, 11.989], [7.312, 10.031, 7.437], [4.675, 11.095, 13.028], [8.62, 6.593, 2.697], [4.735, 6.842, 3.852], [9.289, 13.281, 4.372], [7.346, 10.008, 2.227], [13.866, 6.567, 8.83], [0.458, 3.655, 13.827], [3.047, 7.78, 12.024], [11.805, 7.651, 5.279], [1.115, 14.059, 7.204], [12.371, 0.291, 10.391], [13.195, 13.311, 0.876], [2.152, 3.447, 5.353], [8.88, 5.787, 13.038], [5.124, 4.094, 0.337], [3.381, 1.785, 2.153], [10.727, 0.49, 0.509], [2.634, 8.616, 9.195], [13.501, 10.83, 12.033], [6.745, 3.877, 12.309], [3.064, 13.501, 10.605], [8.938, 6.298, 9.676], [2.059, 3.764, 10.189], [13.487, 11.429, 3.846], [4.623, 6.972, 0.873], [13.754, 2.086, 6.987], [5.694, 1.71, 6.688], [10.563, 9.934, 9.142], [3.561, 11.109, 4.402], [0.441, 6.369, 3.077], [13.449, 2.448, 3.136], [10.382, 8.812, 13.653], [4.17, 1.129, 12.45], [1.635, 9.684, 1.38], [5.59, 12.44, 7.449]], "Se": [[6.614, 8.636, 4.376], [2.397, 8.813, 3.975], [4.221, 10.144, 1.148], [10.189, 4.374, 8.473], [10.446, 11.057, 5.071], [1.59, 12.361, 3.224], [2.287, 0.998, 4.578], [4.348, 3.947, 6.63], [1.584, 1.801, 12.131], [7.14, 7.713, 0.695], [2.091, 6.149, 8.345], [13.857, 6.403, 6.179], [8.114, 10.194, 9.995], [6.973, 12.249, 4.401], [12.195, 6.92, 13.928], [10.976, 1.738, 2.765], [11.024, 12.405, 10.909], [2.864, 4.349, 3.021], [8.512, 13.41, 8.052], [5.63, 1.266, 3.261], [9.488, 4.71, 0.956], [0.071, 9.08, 9.299], [12.852, 8.127, 2.93], [3.864, 13.887, 0.108], [1.663, 9.959, 12.815], [0.81, 5.446, 11.773], [14.167, 12.924, 9.172], [9.439, 12.877, 1.71], [7.452, 1.155, 13.988], [5.451, 8.872, 11.985], [0.276, 1.223, 1.161], [6.358, 2.305, 9.159], [13.993, 3.322, 9.267], [5.128, 5.537, 11.011], [13.83, 10.245, 6.152], [13.021, 13.713, 5.112], [12.387, 2.992, 13.122], [8.167, 2.325, 5.681], [13.123, 4.715, 1.89], [3.18, 11.269, 6.961], [9.747, 7.754, 7.717], [9.592, 1.349, 11.11], [6.724, 4.948, 3.82], [14.217, 13.266, 12.862], [9.888, 9.283, 2.119], [1.445, 7.088, 0.781], [7.165, 11.697, 13.567], [12.331, 10.512, 14.346], [10.617, 5.185, 4.569], [5.501, 8.132, 7.938], [11.534, 8.542, 11.051], [5.276, 12.238, 10.052], [11.628, 0.832, 7.865], [3.038, 0.878, 8.68]]}}, "run_times": ["melt and quench on a learned NEP in LAMMPS, and an anneal on PET-MAD-S 1.6, 6 runs (98 to 102 atoms): 977 to 1,271 s each on 4 vCPUs (AMD EPYC).", "r²SCAN+rVV10 relaxation in VASP, 6 runs (98 to 102 atoms): 710 to 2,126 s each on 16 vCPUs (AMD EPYC, Intel Xeon).", "r²SCAN response to a field in VASP, 4 runs (98 to 102 atoms): 1,260 to 3,046 s each on 16 vCPUs (AMD EPYC, Intel Xeon).", "r²SCAN+rVV10 force constants in VASP, 4 runs (98 to 102 atoms): 444 to 762 s each on 16 vCPUs (AMD EPYC, Intel Xeon).", "r²SCAN+rVV10 elastic constants in VASP, 6 runs (98 to 102 atoms): 619 to 2,160 s each on 16 vCPUs (AMD EPYC, Intel Xeon).", "HSE06 levels in VASP, 4 runs (98 to 102 atoms): 170 to 281 s each on 16 vCPUs (AMD EPYC).", "r²SCAN optical spectrum in VASP, 4 runs (98 to 102 atoms): 581 to 707 s each on 16 vCPUs (AMD EPYC)."]}